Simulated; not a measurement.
{"formula": "NaIO3", "space_group": "Pnma", "property": "effective masses", "method": {"name": "r²SCAN without spin–orbit coupling or phonons, as the bare bands' conductivity masses, averaged over each edge's carriers at 300 K", "program": "The DFT code and BoltzTraP2 26.3.1", "known_error": "In our tests against HSE06 with spin–orbit coupling, r²SCAN's mean masses were 8% off for the electrons of 12 semiconductors and 13% off for the holes of nine, which were mostly too light."}, "notes": ["A carrier's mass is the harmonic mean over directions.", "The distance to the next band is the least at one k-point, among the states within 0.1 eV of the edge.", "Spin–orbit coupling on its heavy atoms can change the masses markedly.", "Coordinates of k are in the reciprocal axes of the conventional cell.", "The remaining notes are on the crystal's structure and ground state.", "The gap in r²SCAN is typically 20 to 30% too narrow, by our tests."], "structure": {"cell": {"a": 6.4, "b": 8.066, "c": 5.726}, "sites": [["Na", "4a", 0, 0, 0], ["I", "4c", 0.0108, 0.25, 0.4887], ["O", "4c", 0.0938, 0.25, 0.7904], ["O", "8d", 0.1654, 0.0823, 0.3643]], "relaxed_in": "r²SCAN", "starting_structure": "a measured one from the Crystallography Open Database"}, "values": {"electron_mass_mₑ": 1.3, "electron_masses_by_direction_mₑ": {"along b": 0.83, "along a": 1.6, "along c": 2.5}, "electron_density_of_states_mass_mₑ": 2.4, "effective_density_of_conduction_states_at_300_K_per_cm3": 9.3e+19, "conduction_bottom_at": "zone-boundary point k = (0, 0.5, 0.5)", "distance_to_the_next_conduction_band_eV": 0.0, "hole_mass_mₑ": 2.4, "hole_masses_by_direction_mₑ": {"along a": 1.8, "along c": 2.1, "along b": 4.9}, "hole_density_of_states_mass_mₑ": 3.8, "effective_density_of_valence_states_at_300_K_per_cm3": 1.9e+20, "valence_top_at": "zone-boundary point k = (0, 0.5, 0)", "distance_to_the_next_valence_band_eV": 0.0}, "ground_state": {"method": "r²SCAN", "program": "dft", "energy_above_hull_meV_per_atom": 0, "magnetic_order": "none"}, "notes_on_the_results": {"notes": ["Two bands meet at the conduction bottom.", "Two bands meet at the valence top."]}, "run_times": {"this_property": ["r²SCAN single point with band energies, 5 runs (20 atoms, 36 k-points): from 11 s (bands at 42 k-points) to 21 s (bands at 320 k-points) on 16 vCPUs (AMD EPYC), summing to 90 s.", "BoltzTraP2, band interpolation and Boltzmann transport (20 atoms, 9 bands, 502 irreducible k-points): 4 s on 4 vCPUs (AMD EPYC).", "Together these used 24 vCPU-minutes."]}}